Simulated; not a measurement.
{"formula": "Y2PdGa6", "space_group": "P-3m1", "property": "electric field gradients and quadrupole couplings", "method": {"name": "r²SCAN", "program": "our DFT code", "known_error": "In our tests on 74 crystals, 83 quadrupole couplings of various elements lay typically 10% from the measured ones, and within 25% four times in five, though small ones can be far off."}, "notes": ["The gradients are for atoms at rest. Vzz is the tensor's principal value of largest size. A coupling is the size of eQVzz/h, for the isotope's tabulated quadrupole moment Q (Stone, IAEA, INDC(NDS)-0833, 2021).", "The gradient at Pd is what is left of large parts that cancel. In our repeats of gradients over 0.3 × 10²¹ V/m² that passed our other checks, our DFT code's and VASP's sizes differed by over a quarter at 3 of 36 sites of Pd and 12 of 55 of Pt."], "caution": "Some of these results are doubtful; see the notes after them.", "values": {"sites": {"Y": {"Vzz_1e21_V_per_m2": 3.84, "asymmetry": 0.0}, "Pd": {"Vzz_1e21_V_per_m2": 0.58, "asymmetry": 0.0, "isotope": "105Pd", "quadrupole_coupling_size_MHz": 9.29, "highest_NQR_line_MHz": 2.79}, "Ga": {"Vzz_1e21_V_per_m2": 4.26, "asymmetry": 0.88, "Vzz_axis": "at right angles to c", "isotope": "69Ga", "quadrupole_coupling_size_MHz": 17.6, "highest_NQR_line_MHz": 9.88}}}, "structure": {"cell": {"a": 5.804, "c": 5.69}, "sites": [["Y", "2d", "1/3", "2/3", 0.1453], ["Pd", "1a", 0, 0, 0], ["Ga", "6i", 0.177, 0.823, 0.6752]], "relaxed_in": "r²SCAN", "starting_structure": "a calculated one from the Alexandria database"}, "ground_state": {"method": "r²SCAN", "program": "our DFT code", "energy_above_hull_meV_per_atom": 43, "magnetic_order": "none"}, "notes_on_the_results": {"notes": ["By Löwdin's projections, Ga's p orbital along the axis of Vzz holds 0.64 electrons, and the two across it 0.77 each on average. These counts move charge from anions to cations, so they compare only between sites with like neighbours, and to about 0.03 electron. In our tests an imbalance of under 0.2 electron followed the gradient poorly.", "At Y and Pd, a coarser mesh of k-points may change the gradient by up to a quarter, or by 0.04 × 10²¹ V/m² where it is small.", "Where the asymmetry is near 1, Vzz's sign and axis say little.", "The remaining notes are on the crystal's structure and ground state.", "Another structure of this formula, one built by analogy with a form of Sm₂PdGa₆, in space group Fm-3m, lies 20 meV per atom below the crystal."]}, "run_times": {"this_property": ["Our DFT code, r²SCAN single point with electric field gradients, 2 runs (9 atoms): 12 s (11×11×11 k-mesh) and 15 s (2,880 k-points) on 16 vCPUs.", "Our DFT code, r²SCAN single point (9 atoms, 675 k-points): 30 s on 4 vCPUs (Intel Xeon).", "Together these used 9.2 vCPU-minutes."]}}